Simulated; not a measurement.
{"series": "Core levels after adsorption of the hydrides of group 16 on bare anatase TiO₂(101)", "what_changes": "the element", "about": "These values are gathered from the members' own records, and the series may have further members that aren't given here. A pair of members is compared in the methods that have both. The methods disagree on it if two put it in opposite orders, each by more than any stated margin, and it's otherwise too close to tell if one is within that margin. Signs are counted likewise. A percentage is null where the mean size is within the margin. Agreement between methods doesn't show that they're right.", "quantities": [{"quantity": "shift of the named atom's line from the free molecule's, in eV", "methods_and_checks": ["Plane-wave PAW DFT in VASP 6.6.1, as the difference of total energies with and without a core hole, corrected on a surface for the hole's periodic images. Each functional takes the same structure, which r²SCAN+rVV10 in our DFT code relaxed, mostly from a learned potential's proposal. Each element's binding energies are tied to one measured line, so the functionals' agreement on their size shows little, and it's their changes between members that test them. The runs have a frozen core, and on our test molecules r²SCAN's 2p shifts of Al, Si, P and S were on average 6 to 7% larger than all-electron PySCF's, by up to 0.6 eV, and some metals' were off by as large a share or more. A small shift whose initial- and final-state parts nearly cancel can be off by a larger one. A member with unlike atoms of an element gives the sort that its note names. Unless the quantity names an element, that atom can be of another element from one member to the next, as the one that binds comes first. Outside metals each face has its own zero, its vacuum level, so a change of binding energy between faces includes that of their potentials, and spectra wouldn't show it as it stands. Members can differ in their site and coverage, and their own records have the known errors."], "members": [{"member": "H2O", "note": "1s of O in H2O, bonded to 2 H, and to Ti of the surface; counted from free H2O's O bonded to 2 H", "r²SCAN": -0.52, "HSE06": -0.45, "PBEsol": -0.67}, {"member": "H2S", "note": "2p3/2 of S in H2S, bonded to 2 H, and to Ti of the surface; counted from free H2S's S bonded to 2 H; its sort is unchecked against measurements", "r²SCAN": -0.92, "HSE06": -0.83, "PBEsol": -1.02}], "agreement": {"margin": 0.1, "all methods": {"on_each_member's_sign": {"agree": 2, "disagree": 0}, "on_each_pair's_order": {"agree": 1, "disagree": 0}}, "HSE06 against r²SCAN": {"on_each_member's_sign": {"agree": 2, "disagree": 0}, "on_each_pair's_order": {"agree": 1, "disagree": 0}, "mean_difference": 0.08, "mean_absolute_difference_as_percent_of_the_mean_size": 11.1, "mean_absolute_difference_in_changes_between_members_as_percent_of_their_mean_size": 5.0}, "PBEsol against r²SCAN": {"on_each_member's_sign": {"agree": 2, "disagree": 0}, "on_each_pair's_order": {"agree": 1, "disagree": 0}, "mean_difference": -0.125, "mean_absolute_difference_as_percent_of_the_mean_size": 17.4, "mean_absolute_difference_in_changes_between_members_as_percent_of_their_mean_size": 12.5}}}, {"quantity": "shift from the substrate's own line, of a surface atom that the species has changed, in eV", "methods_and_checks": ["Plane-wave PAW DFT in VASP 6.6.1, as the difference of total energies with and without a core hole, corrected on a surface for the hole's periodic images. Each functional takes the same structure, which r²SCAN+rVV10 in our DFT code relaxed, mostly from a learned potential's proposal. Each element's binding energies are tied to one measured line, so the functionals' agreement on their size shows little, and it's their changes between members that test them. The runs have a frozen core, and on our test molecules r²SCAN's 2p shifts of Al, Si, P and S were on average 6 to 7% larger than all-electron PySCF's, by up to 0.6 eV, and some metals' were off by as large a share or more. A small shift whose initial- and final-state parts nearly cancel can be off by a larger one. A member with unlike atoms of an element gives the sort that its note names. Unless the quantity names an element, that atom can be of another element from one member to the next, as the one that binds comes first. Outside metals each face has its own zero, its vacuum level, so a change of binding energy between faces includes that of their potentials, and spectra wouldn't show it as it stands. Members can differ in their site and coverage, and their own records have the known errors."], "members": [{"member": "H2O", "note": "2p3/2 of surface Ti bonded to 5 O, and to O of the species", "r²SCAN": 0.07, "HSE06": 0.05, "PBEsol": 0.07}, {"member": "H2S", "note": "2p3/2 of surface Ti bonded to 5 O, and to S of the species; its sort is unchecked against measurements", "r²SCAN": -0.07, "HSE06": -0.13, "PBEsol": -0.06}], "agreement": {"margin": 0.1, "all methods": {"on_each_member's_sign": {"agree": 0, "disagree": 0, "too_close_to_tell": 2}, "on_each_pair's_order": {"agree": 1, "disagree": 0}}, "HSE06 against r²SCAN": {"on_each_member's_sign": {"agree": 0, "disagree": 0, "too_close_to_tell": 2}, "on_each_pair's_order": {"agree": 1, "disagree": 0}, "mean_difference": -0.04, "mean_absolute_difference_as_percent_of_the_mean_size": null, "mean_absolute_difference_in_changes_between_members_as_percent_of_their_mean_size": 28.6}, "PBEsol against r²SCAN": {"on_each_member's_sign": {"agree": 0, "disagree": 0, "too_close_to_tell": 2}, "on_each_pair's_order": {"agree": 1, "disagree": 0}, "mean_difference": 0.005, "mean_absolute_difference_as_percent_of_the_mean_size": null, "mean_absolute_difference_in_changes_between_members_as_percent_of_their_mean_size": 7.1}}}]}